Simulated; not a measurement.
{"formula": "Sr2CuAu6Si", "space_group": "R-3m", "property": "orbital make-up of the electronic states", "method": {"name": "r²SCAN, with Löwdin's projections of the states", "program": "our DFT code", "known_error": "In our tests on 61 crystals, our DFT code and VASP agreed within 0.05 eV on a centre and 1 point on a share nine times in ten, but another choice of orbitals often changes a share by 10 to 60% of itself, and typically moves a centre by 0.1 eV, or by 0.3 for an early metal's d and 0.7 for a metal's p."}, "notes": ["Our DFT code projects the states on free atoms' orbitals, made orthogonal by Löwdin's method, and our own script averages over energy, so counts and shares are approximate.", "A shell's centre is the mean energy of the middle 80% of its filled states, over all its element's atoms, and its marks are the means around their 10% and 90% points. Its count includes its share of the bonds, so a formally empty shell has one too.", "Energies are from the Fermi level, and states are counted down to −12 eV, or −17 for Si 3p. A shell may have gaps between its marks, so its centre is a mean and needn't be a level. Weight in a distant band can pull a mark far out, and the centre too.", "Densities of states are of both spins, and are converged to about 5%, except beside narrow peaks and in dips. Those at the Fermi level are averaged over about 0.1 eV, so beside a steep edge they take in its tail.", "The empty d shell of Sr is projected on for the shares, and not for the counts.", "The d shell of Sr is wide enough to take in part of the neighbours' states, so its weight at the Fermi level can be too high.", "These states are calculated without spin–orbit coupling, which would split Au 5d."], "caution": "Some of these results are doubtful; see the notes after them.", "values": {"filled_shells": {"Cu 3d": {"electrons_per_atom": 9.8, "centre_eV": -2.85, "lower_mark_eV": -4.9, "upper_mark_eV": -2.1}, "Au 5d": {"electrons_per_atom": 9.8, "centre_eV": -4.84, "lower_mark_eV": -6.3, "upper_mark_eV": -3.3}, "Si 3p": {"electrons_per_atom": 3.4, "centre_eV": -4.4, "lower_mark_eV": -7.7, "upper_mark_eV": -1.0}}, "states_at_the_fermi_level_per_eV_per_atom": 0.36, "mean_states_per_eV_per_atom_in_ranges_from_the_fermi_level": {"−1.5 to 0 eV": 0.28, "−0.3 to 0 eV": 0.35, "0 to 0.3 eV": 0.38, "0 to 1.5 eV": 0.4}, "shares_at_the_fermi_level_percent": {"Sr 4d": 23, "Au 5d": 12, "Si 3p": 11, "Cu 3d": 3, "the rest": 51}, "states_at_the_fermi_level_per_eV_per_atom_of_its_element": {"Sr 4d": 0.42, "Cu 3d": 0.11, "Au 5d": 0.071, "Si 3p": 0.4}}, "structure": {"cell": {"a": 6.645, "c": 17.59}, "sites": [["Sr", "6c", 0, 0, 0.2818], ["Cu", "3a", 0, 0, 0], ["Au", "18h", 0.1435, 0.8565, 0.1077], ["Si", "3b", 0, 0, 0.5]], "relaxed_in": "r²SCAN", "starting_structure": "a calculated one from the Alexandria database"}, "ground_state": {"method": "r²SCAN", "program": "our DFT code", "energy_above_hull_meV_per_atom": 72, "magnetic_order": "none"}, "notes_on_the_results": {"notes": ["Within 1.5 eV of the Fermi level the density of states, per eV and atom and averaged over about 0.1 eV, is highest (0.50) at +1.35 eV. Within 1.5 eV of the Fermi level it is lowest (0.15) at −0.95 eV.", "The rest of the states lies in shells that aren't named, such as most elements' outer s, or in no orbital, as between the atoms. At the Fermi level it is so large that the named shells are a poor description. Most metals' empty p shells aren't projected on, so their neighbours' counts and shares take in part of that weight.", "The remaining notes are on the crystal's structure and ground state.", "The crystal's relaxation began in space group C2/m with 10 atoms in the primitive cell, and ended within 0.03 Å of the higher symmetry of space group R-3m."]}, "run_times": {"this_property": ["Our DFT code, r²SCAN single point with density of states, 2 runs (10 atoms, 8×8×8 k-mesh, 14×14×14 k-mesh for the density of states): 52 to 65 s each on 16 vCPUs (AMD EPYC).", "Of these, the runs added for the analysis of the shells (methods run: r²SCAN) used 17 vCPU-minutes.", "Of these, the runs added for the analysis of the Fermi level (methods run: r²SCAN) used 14 vCPU-minutes.", "A calculation may also rest on runs that weren't added for it."]}}